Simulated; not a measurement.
{"formula": "Sr3PdAg2", "space_group": "Pnma", "property": "relaxed structure and formation energy", "method": {"name": "r²SCAN", "program": "dft", "known_error": "On alloys and other crystals with few anions or none in our tests, it missed measured formation enthalpies by 0.05 eV per atom and volumes by 1.5% on average. Its competing phases and elements may have used any of our builds. Put on one zero, their energies agreed within 0.13 meV per atom in nine of ten, but about one magnetic run in fifty ended in another state."}, "notes": ["A learned potential took the relaxation's first steps, and DFT finished it. No distortion of lower symmetry was looked for, except any that an order of spins or orbitals brings, so the crystal may be unstable against one.", "The hull is built from a list of measured and predicted phases of these elements, in the same method. Most of those were relaxed by a learned potential and then loosely by DFT, which in a few left the potential's cell as it was.", "In our tests the cohesive energies of 22 transition metals missed by 0.4 eV per atom on average, and a compound carries its elements' errors in proportion.", "The states at the Fermi level are averaged over about 0.1 eV.", "A label such as Sr1 counts that element's sites, in the structure's order.", "The formation energy is relative to fcc Sr (ferromagnetic in r²SCAN, unlike the real metal; the moments lower that metal by about 8 meV per Sr atom), fcc Pd (ferromagnetic in r²SCAN, unlike the real metal; the moments lower that metal by about 10 meV per Pd atom) and fcc Ag.", "Our list of phases has no other structure of this formula, so none was compared."], "structure": {"cell": {"a": 12.888, "b": 4.544, "c": 12.69}, "sites": [["Sr", "4c", 0.051, 0.25, 0.1296], ["Sr", "4c", 0.2257, 0.25, 0.8016], ["Sr", "4c", 0.3852, 0.25, 0.0542], ["Pd", "4c", 0.1237, 0.25, 0.3748], ["Ag", "4c", 0.303, 0.25, 0.4975], ["Ag", "4c", 0.485, 0.25, 0.8113]], "relaxed_in": "r²SCAN", "before_relaxation": {"source": "a calculated one from the Alexandria database", "space_group": "Pnma", "cell": {"a": 12.974, "b": 4.623, "c": 12.597}, "sites": [["Sr", "4c", 0.0495, 0.25, 0.1292], ["Sr", "4c", 0.2277, 0.25, 0.7996], ["Sr", "4c", 0.3853, 0.25, 0.0544], ["Pd", "4c", 0.1236, 0.25, 0.3745], ["Ag", "4c", 0.3039, 0.25, 0.5007], ["Ag", "4c", 0.4868, 0.25, 0.8102]]}}, "values": {"formation_energy_eV_per_atom": -0.385, "energy_above_hull_meV_per_atom": 20, "cohesive_energy_eV_per_atom": 2.92, "band_gap_eV": 0.0, "states_at_fermi_level_per_eV_per_atom": 0.48, "unenhanced_sommerfeld_coefficient_mJ_per_K2_per_mol_of_atoms": 1.14, "density_g_per_cm3": 5.23, "volume_Å3_per_atom": 30.96, "magnetic_order": "none", "dimensions_of_bonding": 3, "is_polar": false, "nearest_neighbours_Å": {"Pd–Ag": 2.79, "Sr–Pd": 3.13}, "neighbours": {"Sr1": "1 Pd at 3.25 Å, 5 Ag (2 at 3.27, 2 at 3.39 and 1 at 3.58 Å) and 7 Sr at 4.21 to 4.41 Å", "Sr2": "2 Pd at 3.13 Å, 5 Ag (4 at 3.34 to 3.42 and 1 at 3.99 Å) and 3 Sr (1 at 3.81 and 2 at 4.13 Å)", "Sr3": "3 Pd (1 at 3.20 and 2 at 3.22 Å), 5 Ag (2 at 3.30, 1 at 3.34 and 2 at 3.40 Å) and 5 Sr (1 at 3.81, 2 at 3.98 and 2 at 4.13 Å)", "Pd": "3 Ag at 2.79 Å and 6 Sr at 3.13 to 3.25 Å", "Ag1": "1 Pd at 2.79 Å and 8 Sr at 3.39 to 3.99 Å", "Ag2": "2 Pd at 2.79 Å (109° apart) and 7 Sr at 3.27 to 3.42 Å"}, "lowest_mixture_of_other_formulas": [{"formula": "Sr2PdAg", "space_group": "P2_1/m", "share_of_atoms": 0.667, "formation_energy_eV_per_atom": -0.463, "structure_is_from": "OQMD"}, {"formula": "SrAg", "space_group": "Pnma", "share_of_atoms": 0.333, "formation_energy_eV_per_atom": -0.289, "structure_is_from": "the Materials Project"}], "energy_above_that_mixture_meV_per_atom": 20}, "notes_on_the_results": {"notes": ["No lower state came from starting with parallel spins."]}, "run_times": {"relaxation_and_ground_state": ["The learned potential PET-MAD, first guess at the structure, which DFT may not use (24 atoms): 13 s on 4 vCPUs (AMD EPYC).", "r²SCAN single point, 2 runs (24 atoms): 34 s (40 k-points, light settings) and 2.4 min (12 k-points, spin-polarised) on 4 vCPUs (Intel Xeon).", "r²SCAN single point, 3 runs (24 atoms): from 12 s (126 k-points) to 39 s (40 k-points, spin-polarised, light settings) on 16 vCPUs, summing to 84 s.", "r²SCAN relaxation (24 atoms, 72 k-points, 5 steps): 55 s on 16 vCPUs (Intel Xeon).", "r²SCAN single point with band energies (24 atoms, 81 k-points, bands at 81 k-points): 73 s on 16 vCPUs (Intel Xeon).", "Together these used 69 vCPU-minutes."]}}